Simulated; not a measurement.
{"formula": "Sr2ZrVO6", "space_group": "Pnma", "property": "electric field gradients and quadrupole couplings", "method": {"name": "r²SCAN+U (U = 1 eV on V)", "program": "dft", "known_error": "In our tests on 74 crystals, none a known magnet or with a U, 83 quadrupole couplings lay typically 10% from the measured ones, but small ones can be far off, and in four salts with nearly degenerate d orbitals Fe's Mössbauer splittings were mostly 1.6 to 3 times too large."}, "notes": ["The gradients are for atoms at rest. Vzz is the tensor's principal value of largest size. A coupling is the size of eQVzz/h, for the isotope's tabulated quadrupole moment Q (Stone, IAEA, INDC(NDS)-0833, 2021). A site's number counts its element's sites in the structure's order.", "The gradients are those of the magnetic state, whose order, uneven filling of the orbitals or slight distortion can give a site a gradient or an asymmetry that the structure's symmetry forbids. Where it makes a site's atoms differ, the largest is given. An NQR line leaves out the hyperfine field of that order, which would split it.", "The remaining notes are on the crystal's structure and ground state.", "r²SCAN+U can choose the wrong magnetic order, or give one to a crystal that really has none.", "A U can give moments to a compound with one d electron that really has none, as it does the metal SrVO₃, and VO₂, whose ions really pair."], "caution": "Some of these results are doubtful; see the notes after them.", "values": {"sites": {"Sr": {"Vzz_1e21_V_per_m2": 1.62, "asymmetry": 0.6, "isotope": "87Sr", "quadrupole_coupling_size_MHz": 11.9, "highest_NQR_line_MHz": 1.93}, "Zr": {"Vzz_1e21_V_per_m2": 2.33, "asymmetry": 0.84, "isotope": "91Zr", "quadrupole_coupling_size_MHz": 9.92, "highest_NQR_line_MHz": 2.69}, "V": {"Vzz_1e21_V_per_m2": 4.43, "asymmetry": 0.18, "Vzz_axis": "towards a neighbouring O", "isotope": "51V", "quadrupole_coupling_size_MHz": 5.57, "highest_NQR_line_MHz": 1.19}, "O1": {"Vzz_1e21_V_per_m2": 0.65, "asymmetry": 0.71, "isotope": "17O", "quadrupole_coupling_size_MHz": 0.4, "highest_NQR_line_MHz": 0.111}, "O2": {"Vzz_1e21_V_per_m2": 1.4, "asymmetry": 0.96, "isotope": "17O", "quadrupole_coupling_size_MHz": 0.868, "highest_NQR_line_MHz": 0.231}, "O3": {"Vzz_1e21_V_per_m2": -1.7, "asymmetry": 0.69, "isotope": "17O", "quadrupole_coupling_size_MHz": 1.05, "highest_NQR_line_MHz": 0.293}, "O4": {"Vzz_1e21_V_per_m2": 0.53, "asymmetry": 0.55, "isotope": "17O", "quadrupole_coupling_size_MHz": 0.327, "highest_NQR_line_MHz": 0.093}, "O5": {"Vzz_1e21_V_per_m2": 1.49, "asymmetry": 0.55, "isotope": "17O", "quadrupole_coupling_size_MHz": 0.921, "highest_NQR_line_MHz": 0.262}}}, "structure": {"cell": {"a": 11.258, "b": 8.061, "c": 5.638}, "sites": [["Sr", "8d", 0.1243, 0.0003, 0.2464], ["Zr", "4c", 0.3753, 0.25, 0.2473], ["V", "4c", 0.1259, 0.25, 0.7459], ["O", "4c", 0.0004, 0.25, 0.5296], ["O", "4c", 0.0074, 0.25, 0.0073], ["O", "4c", 0.2406, 0.25, 0.4871], ["O", "4c", 0.2462, 0.25, 0.9684], ["O", "8d", 0.1252, 0.006, 0.7393]], "relaxed_in": "r²SCAN+U (U = 1 eV on V)", "starting_structure": "a calculated one from the Materials Project"}, "ground_state": {"method": "r²SCAN+U", "program": "dft", "energy_above_hull_meV_per_atom": 26, "magnetic_order": "antiferromagnetic"}, "notes_on_the_results": {"notes": ["By Löwdin's projections, V's d orbitals hold 3.13 electrons, and dxy + dx²−y² − (dxz + dyz)/2 − dz² is +0.60, with z along the axis of Vzz. These counts move charge from anions to cations, so they compare only between sites with like neighbours, and to about 0.03 electron. A positive imbalance makes Vzz more positive, but uneven p orbitals, which aren't counted, often outweigh it.", "Where the asymmetry is near 1, Vzz's sign and axis say little.", "The remaining notes are on the crystal's structure and ground state.", "Another structure of this formula, one from the Materials Project in space group P2_1/m, lies 8 meV per atom below the crystal.", "The electrons with a U may settle in several states, and this is the lowest that a search found in this cell."]}, "run_times": {"this_property": ["r²SCAN+U single point with electric field gradients (40 atoms, 80 k-points, spin-polarised): 2.9 min on 16 vCPUs (Intel Xeon).", "r²SCAN+U single point (40 atoms, 80 k-points, spin-polarised): 2.4 min on 16 vCPUs (Intel Xeon).", "Together these used 85 vCPU-minutes."]}}